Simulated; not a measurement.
{"film": "amorphous Ga–Zn oxide (Ga:Zn = 5:1)", "defect": "one F in place of an O", "series": "F atoms in place of O in amorphous Ga–Zn oxide (Ga:Zn = 5:1), from site to site", "method": "Plane-wave PAW DFT in our DFT code, at the one k-point (¼, ¼, ¼) and at the film's own fixed lattice. r²SCAN found the structures, with the middle of a smooth cutoff at 330 eV in the searches and then at 540 eV. HSE06, DD-PBE0 and HISS are single points at those structures, at 510 eV. DD-PBE0 has 1/ε∞ = 0.309 of exact exchange, by the film's calculated ε∞, and HISS is a double range-separated hybrid. An even number of electrons was relaxed without spin, and then tested for a lower magnetic state in r²SCAN, but not in the hybrids. \"HSE06, relaxed\" is no single point, but has each structure converged again in HSE06. At each charge DFT relaxed starting structures about the site. Where a first round of those gave a form of the wanted sort, with an even number of electrons, a learned potential proposed more. The lowest form of that sort was taken, which needn't be the lowest in the cell. Where hops were searched, it then settled, step by step, into any lower minimum that it reaches with its charge kept, either over less than 0.2 eV or, if that minimum is no hop away, by a way no higher than its lowest hop. The film wasn't annealed about it. At +1 it's the ion F⁻ at the chosen O's site, or within 2.5 Å of it. At −1, r²SCAN searched for a form that traps two further electrons on metals, of which one lies within 4.2 Å of that site or of the ion. Where there is none, or the level (+1/−1) lies over the conduction edge, it's a shallow donor as far as this search shows, and any such trap is at most metastable. Its starts had the ion at or beside its site, so that form and level are for an ion that has had no time to diffuse away. Parting into a neutral vacancy and a distant ion is often lower, and is estimated apart, where both were calculated. That adds the vacancy's formation energy to that of the added ion that is its cell's lowest in r²SCAN, with no interaction or barrier. Charge 0 wasn't searched, since all three traps of one electron that we tested gave it to the band in a larger cell. A formation energy has the Fermi level at the same method's conduction edge, counts F from ½F₂ and O from ½O₂ at rest, and has Kumagai and Oba's correction for a charge's images. A level (q/q′) is the Fermi level at which those charges' lowest forms tie. Unless they say otherwise, levels are counted from the same method's conduction edge in the perfect cell, with its atoms at rest, so a positive one is in the band. The valence edge is that cell's highest filled level, and a level under it means that the holes would rather be in the band. Two charges' forms may lie at different places, and what is calculated from both then includes the energy of that move. The edges are from a 2×2×2 mesh through Γ. Electrons that spread over more than a quarter of the atoms are the band's, and give no value. Atoms' charges and spins, lengths and harmonic wavenumbers are r²SCAN's, the last with all but the defect's own atoms held. A free energy adds the ideal gases, those atoms' modes and an O₂'s spin states, less the chosen O's three modes for each O of the film that those atoms include or replace, and no other change in the film's vibrations or edges. To see whether the glass itself had relaxed, each of r²SCAN's forms was undone and relaxed, which can miss a gain. A form one hop away wasn't, and may include one. It's the end of a hop that was recorded, and others may end lower. In, Ga and Zn count as bonded to O, F or N within 2.65, 2.35 and 2.5 Å, and to Cl within 0.35 more. Two anions are bonded within 2.1 Å, or 2.3 with Cl. A metal's count of O leaves out an added O₂. Its bond to O is broken or made if it passes that length by 0.15 Å on both sides. Coordinates are in Å from the middle of the defect's anions, or from the O that has most of a lone hole, as are a form's distances to the chosen site and to other forms. The film's change leaves out any atom that is added or taken out, with its bonds.", "film's_making": "The film is modelled by 8 cubic, periodic and stoichiometric cells of 174 atoms, with no surface and no hydrogen of their own. A learned potential cooled each from a melt, at 10 K/ps from 1,900 to 700 K, at no pressure. r²SCAN relaxed the cells to zero pressure, though a cube keeps a shear stress of about 1 GPa, and aged them: it put a vacancy (neutral, and +2) or a proton at each O, or a hydride beside each metal atom, relaxed, undid that and relaxed again, and kept any form that was over 0.04 eV lower with no O–O or metal–metal bond. A wider search can still find lower ones. A sputtered or ALD film isn't made so, and its structure may differ.", "known_errors": "At 30 sites of ten such defects in three compositions, r²SCAN's search was repeated with up to twice the starts and other random shakes. Of their 55 forms, 51 kept their energy within 0.05 eV. The other four differed by 0.3 to 0.5 eV (20 to 35% of r²SCAN's mean gap), two each way, so a search can miss a lower form. The two that fell were among the five traps beside F or Cl, so the level (+1/−1) may well be too high, there by 0.15 eV. In cells four times as large, relaxed again in r²SCAN at the lower cutoff and with no new search, 55 formation energies moved by 0.13 eV, and 39 levels by 0.12 (root mean squares; both about 9% of that gap). Those of charged added O, of two holes and of two trapped electrons moved by up to 0.5. At the same structures, 16 r²SCAN levels differed in VASP by 0.04 eV, and 47 formation energies by 0.08 (root mean squares; 3 and 6% of that gap). From each method's conduction edge, 27 two-electron levels of added O, and of N, F or Cl in an O's place, lay on average 0.60 eV higher in r²SCAN than in the RPA with G₀W₀'s edge, and 0.42 higher in HSE06 (20 and 14% of G₀W₀'s gap). DD-PBE0's and HISS's differed from the RPA's by 2 and 4% of it (root mean squares).", "lab_check": "No energy or level of this defect in an amorphous film was compared with a measurement, so those and their trends with composition are unchecked. In crystals, the enthalpies of making ZnF₂ and GaF₃ from their metals' oxides and F₂, with O₂ given off, were compared with measured ones, at 298 K and with r²SCAN's harmonic modes. HSE06's were 2.5% off (0.05 eV for each F; a root mean square), within our bar of 0.2 eV, r²SCAN's and DD-PBE0's 3%, and HISS's 6%. In crystalline In₂O₃ and ZnO, r²SCAN's search found no form that traps further electrons. That agrees with measured films of In₂O₃ and (Mg,Zn)O, in which F is a shallow donor, though most of their F gives no carrier. HSE06's gap of amorphous InGaZnO₄ is 21% under measured ones, and DD-PBE0's and HISS's are 8 to 9% over.", "cell": {"atoms": "Ga60 Zn12 O102", "side_Å": 12.78, "film's_density_g/cm³": 5.2}, "site": "cell 4, site 169 (Ga3), an O that was chosen at random, apart from its cell's others, though its defect then led to a lower form of the cell", "that_O_in_the_perfect_film": {"its_metals_(and_how_many_O_each_has)": "Ga at 1.86 Å (4 O), Ga at 1.86 Å (4 O), Ga at 1.95 Å (5 O)", "Bader_charge_e": -1.31, "electron's_potential_energy_over_the_mean_at_O_eV": -0.13, "atoms_within_3.5_Å_of_it_xyz": "O 0.00 0.00 0.00; Ga -1.60 0.86 0.38; Ga 1.46 1.07 0.44; Ga -0.60 -1.76 0.60; O -2.28 -0.85 0.65; O 2.79 0.12 -0.32; O -0.30 -1.24 2.58; O -1.31 1.66 2.04; O 1.39 1.27 2.26; O 1.43 2.52 -0.75; Ga -0.08 0.52 3.08; O -1.00 -2.74 -1.17; O -2.58 1.82 -0.78; O 0.31 -3.37 0.80"}, "cell's_gap_eV": {"r²SCAN": 2.32, "HSE06": 3.49, "DD-PBE0": 4.81, "HISS": 4.53, "HSE06, relaxed": 3.5}, "calculated_static_permittivity_in_the_correction": 11.0, "charges": [{"charge": "+1", "starting_structures": "27", "it_is": "a fluoride ion", "its_anions": [{"atom": "F", "its_metals_(and_how_many_O_each_has)": "Ga at 1.90 Å (3 O), Ga at 1.96 Å (4 O)", "Bader_charge_e": -0.78}], "from_the_chosen_site_Å": 0.34, "film's_change": {"furthest_move": "Ga by 0.80 Å", "move_over_0.5_Å": "1 Ga, 2 Zn and 2 O", "bonds_broken": "2 Zn–O", "bonds_made": "4 Ga–O and 2 Zn–O"}, "atoms_within_3.5_Å_xyz": "F 0.00 0.00 0.00; Ga 1.27 1.34 0.48; Ga -0.93 -1.57 0.71; O -2.44 -0.45 0.74; O 2.62 0.40 -0.30; O -0.96 1.96 1.82; O -0.54 -1.01 2.61; Ga -2.41 1.41 0.84; O 1.47 1.23 2.29; O -1.31 -2.51 -1.08; O 1.28 2.80 -0.61; Ga -0.18 0.73 3.11; O 0.09 -3.12 0.84", "its_own_atoms'_wavenumbers_cm⁻¹": [469, 250, 196], "formation_energy_eV": {"r²SCAN": -0.27, "HSE06": 0.06, "DD-PBE0": 0.64, "HISS": 0.66, "HSE06, relaxed": 0.08}, "of_which_the_images'_correction_in_r²SCAN_eV": 0.12, "to_add_for_a_free_energy_eV": {"against": "1 bar of F₂ and 0.2 bar of O₂", "100 °C": -0.08}}, {"charge": "−1", "starting_structures": "50, of which 12 shared their charge with a band, or had no bond to hold it and 1 trapped their charge on other atoms", "it_is": "a fluoride ion, with two electrons trapped near it", "its_anions": [{"atom": "F", "its_metals_(and_how_many_O_each_has)": "Ga at 1.83 Å (4 O), Ga at 2.16 Å (3 O)", "Bader_charge_e": -0.79}], "trapped_electrons": {"of_the_highest_filled_level": "Ga with 3 O has 23% (and gains 0.68 e), Ga with 3 O has 18% (and gains 0.47 e)", "closest_of_those_metals": "Ga–Ga at 2.40 Å, against 3.06 in the perfect film"}, "from_the_chosen_site_Å": 1.22, "film's_change": {"furthest_move": "Zn by 0.94 Å", "move_over_0.5_Å": "1 Zn and 2 Ga", "bonds_broken": "1 Ga–O and 1 Zn–O", "bonds_made": "5 Ga–O"}, "atoms_within_3.5_Å_xyz": "F 0.00 0.00 0.00; Ga -1.34 -0.90 0.88; Ga 0.45 2.07 0.43; O 2.14 1.37 -0.02; O -1.83 -1.90 -0.81; O -0.46 -2.53 1.14; O -2.75 0.38 0.81; O -0.98 -0.23 2.76; Ga -1.94 2.14 0.59; O 0.72 2.15 2.40; O 2.95 -1.37 -0.66; O 2.53 -0.45 2.15; Ga 3.35 -0.05 0.57; Ga 2.32 1.79 -1.78", "its_own_atoms'_wavenumbers_cm⁻¹": [498, 249, 151], "trapped_electrons'_Kohn–Sham_level_from_the_conduction_edge_eV": {"r²SCAN": -1.51, "HSE06": -2.3, "DD-PBE0": -3.48, "HISS": -3.0, "HSE06, relaxed": -2.41}, "formation_energy_eV": {"r²SCAN": -0.27, "HSE06": -0.47, "DD-PBE0": -0.96, "HISS": -0.64, "HSE06, relaxed": -0.52}, "of_which_the_images'_correction_in_r²SCAN_eV": 0.09, "to_add_for_a_free_energy_eV": {"against": "1 bar of F₂ and 0.2 bar of O₂", "100 °C": -0.08}}], "between_the_charges'_forms_in_r²SCAN_Å": {"+1 and −1": 0.9}, "levels_from_the_conduction_edge_eV": {"(+1/−1)": {"r²SCAN": 0.0, "HSE06": -0.26, "DD-PBE0": -0.8, "HISS": -0.65, "HSE06, relaxed": -0.3}}, "stablest_of_these_charges_at_the_conduction_edge,_before_any_hop": {"r²SCAN": "+1", "HSE06": "−1", "DD-PBE0": "−1", "HISS": "−1", "HSE06, relaxed": "−1"}, "those_methods_agree_on_it": false, "notes": ["Adding this defect and undoing it lowered the cell by 0.52 eV in r²SCAN, so the search began again from the lower cell, in which the chosen O may have moved, and all values are counted from that.", "At charge +1, this is the form into which it settled while its hops were searched, 0.08 eV under the first search's lowest in r²SCAN. ", "In r²SCAN it's a shallow donor here, unless the ion can leave its site behind, and this form at −1 is at most metastable."], "note_on_the_runs": "A run of rough relaxations has up to four, with the time of all and the steps of the longest.", "run_times": ["rough r²SCAN relaxations of a search, in our DFT code, 73 runs (174 atoms): 72 to 4,296 s each on 4 vCPUs (AMD EPYC, Intel Xeon).", "relaxations with a learned potential, and not DFT, 4 runs (174 atoms): 6 to 8 s each on one shared H100.", "r²SCAN relaxation and single point, in our DFT code, 4 runs (174 atoms): 226 to 479 s each on 8 vCPUs (AMD EPYC, AMD EPYC 9755, Intel Xeon).", "single points in HSE06, DD-PBE0, HISS, with the search for lower states, in our DFT code, 4 runs (174 atoms): 39 to 60 s each on one H100.", "HSE06 relaxation and single point, in our DFT code, 4 runs (174 atoms): 22 to 45 s each on one H100.", "r²SCAN force constants by finite differences, in our DFT code, 4 runs (174 atoms): 215 to 388 s each on 8 vCPUs (AMD EPYC, Intel Xeon, Intel Xeon 6975P-C).", "the molecule F₂ in each method, with its modes, in our DFT code (2 atoms): 155 s on 8 vCPUs (AMD EPYC).", "the molecule O₂ in each method, in our DFT code (2 atoms): 44 s on one H200.", "rough r²SCAN relaxations of a search, in our DFT code (174 atoms): 8 s on one H200.", "single points in r²SCAN, HSE06, DD-PBE0, HISS, with the search for lower states, in our DFT code (174 atoms): 120 s on one H100.", "single points in HSE06, with the search for lower states, in our DFT code (174 atoms): 37 s on one H100.", "r²SCAN relaxation and single point, in our DFT code (174 atoms): 11 s on one H200."]}